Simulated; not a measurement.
{"formula": "Cs3Pu2ZrTe6", "space_group": "C2/m", "property": "effective masses", "method": {"name": "r²SCAN+rVV10 without spin–orbit coupling or phonons, as the bare bands' conductivity masses, averaged over each edge's carriers at 300 K", "program": "The DFT code and BoltzTraP2 26.3.1"}, "notes": ["A carrier's mass is the harmonic mean over directions.", "The distance to the next band is the least at one k-point, among the states within 0.1 eV of the edge.", "The masses are averaged over magnetic domains.", "The moments are held in their order, which a real crystal may have lost at 300 K. Another order, even of nearly the same energy, can halve or double a heavy mass.", "Values are capped at 50 mₑ. A heavier mass is only rough, and the interpolation's noise can make it far too light.", "In reality an actinide's 5f bands are much changed by spin–orbit coupling and by correlation, which are left out, so the figures for any edge that is made of them are only a rough guide.", "The remaining notes are on the crystal's structure and ground state.", "A partly filled 5f shell has several states in r²SCAN, and a calculation can end in one that is up to 0.1 eV per atom above the lowest, with another gap and another ranking of the magnetic orders.", "r²SCAN+rVV10 can choose the wrong magnetic order, or give one to a crystal that really has none."], "caution": "Some of these results are doubtful; see the notes after them.", "values": {"electron_mass_mₑ": 3.4, "electron_masses_by_direction_mₑ": {"along b": 2.0, "at 8° from a": 3.1, "at 8° from the normal to the ab plane": 12}, "electron_density_of_states_mass_mₑ": 4.6, "effective_density_of_conduction_states_at_300_K_per_cm3": 2.5e+20, "distance_to_the_next_conduction_band_of_its_spin_eV": 0.01, "hole_mass_mₑ": 27, "hole_masses_by_direction_mₑ": {"along b": 17, "at 3° from the normal to the ab plane": 30, "at 3° from a": "over 50"}, "hole_density_of_states_mass_mₑ": 12, "effective_density_of_valence_states_at_300_K_per_cm3": 9.8e+20, "distance_to_the_next_valence_band_of_its_spin_eV": 0.3}, "structure": {"cell": {"a": 7.762, "b": 13.575, "c": 9.242, "beta": 106.61}, "sites": [["Cs", "2a", 0, 0, 0], ["Cs", "4g", 0, 0.3256, 0], ["Pu", "4h", 0, 0.1642, 0.5], ["Zr", "2d", 0, 0.5, 0.5], ["Te", "4i", 0.2508, 0, 0.6954], ["Te", "8j", 0.2198, 0.3429, 0.69]], "relaxed_in": "r²SCAN+rVV10", "starting_structure": "a calculated one from the Alexandria database"}, "ground_state": {"method": "r²SCAN+rVV10", "program": "dft", "energy_above_hull_meV_per_atom": 17, "magnetic_order": "antiferromagnetic"}, "notes_on_the_results": {"notes": ["Holes: 17.2 mₑ along b, 29.6 at 3° from the normal to the ab plane and 58 at 3° from a, with a harmonic mean of 27.5. Their density-of-states mass, with all bands and valleys, is 11.5 mₑ. At the edge's own wavevector, the next band of its spin lies 0.40 eV lower. Among the states within 0.1 eV of the edge, that vertical distance falls to about 0.30 eV.", "HSE06 puts a band edge in another valley, so the masses may differ from these.", "The gap of these bands, 0.21 eV, is well under HSE06's, 0.60, so their edges may be other states than the real ones, or have other shapes.", "The magnetic cell is twice as large as the crystal's primitive cell. That folds the bands, so the next band can be the same one, brought from another wavevector.", "The remaining notes are on the crystal's structure and ground state.", "The ground state's moments on plutonium are the spins alone, without the orbital moments that spin–orbit coupling brings. The real moments on plutonium, and their order, may be quite different, or they may vanish.", "In its magnetic order, a distortion strains the crystal by up to 1.1% and shifts atoms by up to 0.03 Å, which is averaged out in the structure that is given.", "The ground state's band edges weren't searched for again with spin–orbit coupling, so its gap with that may be too wide.", "In r²SCAN+rVV10, a gap as narrow as this crystal's is often half the real one, or less."], "on_the_method": {"known_error": "We have no test on magnets or on bands as narrow as its electrons' and holes', whose masses depend strongly on the functional, and whose real carriers often hop as small polarons."}}, "run_times": {"this_property": ["r²SCAN+rVV10 single point with band energies, with its SCF unconverged, 10 runs (24 atoms, 60 k-points, spin-polarised): from 13 min (bands at 37 k-points) to 32 min (bands at 284 k-points) on 16 vCPUs (Intel Xeon), summing to 3.6 h.", "r²SCAN+rVV10 single point with band energies, 6 runs (24 atoms, 60 k-points, spin-polarised): from 15 min (bands at 37 k-points) to 31 min (bands at 284 k-points) on 32 vCPUs (Intel Xeon), summing to 2.5 h.", "BoltzTraP2, band interpolation and Boltzmann transport (24 atoms, 22 bands, 552 irreducible k-points): 6 s on 4 vCPUs (AMD EPYC).", "Together these used 137 vCPU-hours."]}}